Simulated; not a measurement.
{"formula": "BaH2P2O6·2H2O", "space_group": "C222_1", "property": "electric field gradients and quadrupole couplings", "method": {"name": "r²SCAN", "program": "dft", "known_error": "In our tests on 74 crystals, 83 quadrupole couplings of various elements lay typically 10% from the measured ones, and within 25% four times in five, though small ones can be far off."}, "notes": ["The gradients are for atoms at rest. Vzz is the tensor's principal value of largest size. A coupling is the size of eQVzz/h, for the isotope's tabulated quadrupole moment Q (Stone, IAEA, INDC(NDS)-0833, 2021). A site's number counts its element's sites in the structure's order.", "Our tests had no ²H. Where water or a CH₃, NH₃ or NH₄ group turns, a measured coupling is an average, and can be far smaller.", "The remaining notes are on the crystal's structure and ground state.", "The gap in r²SCAN is typically 20 to 30% too narrow, by our tests."], "caution": "Some of these results are doubtful; see the notes after them.", "values": {"sites": {"Ba": {"Vzz_1e21_V_per_m2": -3.79, "asymmetry": 0.73, "isotope": "137Ba", "quadrupole_coupling_size_MHz": 21.6, "highest_NQR_line_MHz": 11.7}, "H1": {"Vzz_1e21_V_per_m2": 4.04, "asymmetry": 0.08, "isotope": "2H", "quadrupole_coupling_size_MHz": 0.279, "highest_NQR_line_MHz": 0.215}, "H2": {"Vzz_1e21_V_per_m2": 3.38, "asymmetry": 0.12, "isotope": "2H", "quadrupole_coupling_size_MHz": 0.234, "highest_NQR_line_MHz": 0.183}, "H3": {"Vzz_1e21_V_per_m2": 2.02, "asymmetry": 0.19, "isotope": "2H", "quadrupole_coupling_size_MHz": 0.14, "highest_NQR_line_MHz": 0.111}, "P": {"Vzz_1e21_V_per_m2": 3.32, "asymmetry": 0.18}, "O1": {"Vzz_1e21_V_per_m2": -13.0, "asymmetry": 0.88, "Vzz_axis": "at 90° to the line to its nearest atom, an H", "isotope": "17O", "quadrupole_coupling_size_MHz": 8.06, "highest_NQR_line_MHz": 2.17}, "O2": {"Vzz_1e21_V_per_m2": 7.03, "asymmetry": 0.1, "Vzz_axis": "towards a neighbouring P", "isotope": "17O", "quadrupole_coupling_size_MHz": 4.35, "highest_NQR_line_MHz": 1.3}, "O3": {"Vzz_1e21_V_per_m2": 7.08, "asymmetry": 0.36, "Vzz_axis": "towards a neighbouring P", "isotope": "17O", "quadrupole_coupling_size_MHz": 4.39, "highest_NQR_line_MHz": 1.28}, "O4": {"Vzz_1e21_V_per_m2": 9.98, "asymmetry": 0.86, "Vzz_axis": "at 36° to the line to its nearest atom, an H", "isotope": "17O", "quadrupole_coupling_size_MHz": 6.18, "highest_NQR_line_MHz": 1.67}}}, "structure": {"cell": {"a": 6.174, "b": 9.141, "c": 12.957}, "sites": [["Ba", "4a", 0.0887, 0, 0], ["H", "8c", 0.0417, 0.3465, 0.9343], ["H", "8c", 0.0735, 0.3576, 0.0507], ["H", "8c", 0.2477, 0.2583, 0.755], ["P", "8c", 0.1764, 0.476, 0.2429], ["O", "8c", 0.0184, 0.3104, 0.5014], ["O", "8c", 0.2315, 0.4787, 0.1292], ["O", "8c", 0.2446, 0.1033, 0.1921], ["O", "8c", 0.2389, 0.1655, 0.7993]], "relaxed_in": "r²SCAN", "starting_structure": "a calculated one from the Open Quantum Materials Database"}, "ground_state": {"method": "r²SCAN", "program": "dft", "energy_above_hull_meV_per_atom": 49, "magnetic_order": "none"}, "notes_on_the_results": {"notes": ["By Löwdin's projections, O1's p orbital along the axis of Vzz holds 1.89 electrons, and the two across it 1.56 each on average; O3's p orbital along the axis of Vzz holds 1.56 electrons, and the two across it 1.76 each on average; O4's p orbital along the axis of Vzz holds 1.48 electrons, and the two across it 1.79 each on average. These counts move charge from anions to cations, so they compare only between sites with like neighbours, and to about 0.03 electron. In our tests such counts followed large changes of a gradient, but not always those of about 10%.", "Where the asymmetry is near 1, Vzz's sign and axis say little."]}, "run_times": {"this_property": ["r²SCAN single point with electric field gradients (34 atoms, 96 k-points): 16 s on 16 vCPUs (Intel Xeon).", "r²SCAN single point (34 atoms, 96 k-points): 20 s on 16 vCPUs (Intel Xeon).", "Together these used 9.6 vCPU-minutes."]}}